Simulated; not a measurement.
{"formula": "CaPdBi2", "space_group": "P4/nmm", "property": "optical response and colour of a metal", "method": {"name": "r²SCAN+rVV10", "program": "dft", "known_error": "In our tests on 21 metals, its reflectance near 633 nm missed the measured one by 4 percentage points in the median, but by 19 to 28 in copper, TiN and AuAl₂, and in an earlier test by 38 in VN."}, "notes": ["The spectrum is that of independent particles, without local fields or spin–orbit coupling. The free electrons' damping isn't calculated, but taken as 0.1 eV. The transitions between bands are smeared by 0.1 eV, and their lifetimes, which would smooth peaks and dips, are left out.", "A reflectance is a flat surface's at normal incidence, and the colour is that of its mirror reflection in daylight. They and ε are means over polarisations. The film is free-standing and has that mean ε, and the sunlight is AM1.5G. The sphere is far smaller than the wavelength, and a value for a range is a mean over photon energy. The dip is the lowest clear local minimum from 390 to 750 nm, and its place is only rough.", "The lowest plasmon is taken as the first energy at which ε₁ rises through zero with an ε₂ under 2, or under 5 if that zero is sharp. The strongest peak of energy loss can lie far higher. Over 8 eV ε₁ often grazes zero, so the plasmon can be many eV wide, and another zero could have counted. Its energy hasn't been tested against measurement."], "structure": {"origin_choice": 2, "cell": {"a": 4.64, "c": 9.554}, "sites": [["Ca", "2c", 0.25, 0.25, 0.2352], ["Pd", "2a", 0.75, 0.25, 0], ["Bi", "2b", 0.75, 0.25, 0.5], ["Bi", "2c", 0.25, 0.25, 0.8399]], "relaxed_in": "r²SCAN+rVV10", "starting_structure": "a calculated one from the Alexandria database"}, "values": {"unscreened_plasma_energy_of_free_electrons_eV": 4.94, "least_unscreened_plasma_energy_over_polarisations_eV": 2.39, "polarisation_of_plasmon_and_onset": "across c", "lowest_plasmon_eV": 13.41, "interband_onset_eV": null, "reflectance_percent": {"450 nm": 39, "550 nm": 67, "633 nm": 73, "650 nm": 73}, "permittivity_at_633_nm": {"ε1": -12, "ε2": 8.6}, "dip_in_reflectance": {"wavelength_nm": 430, "reflectance_percent": 32}, "interband_ε2": {"0.5 eV": 97, "0.75 eV": 71, "1 eV": 34, "1.25 eV": 23, "1.5 eV": 18, "2 eV": 7.8, "3 eV": 8.1, "5 eV": 5.8}, "plasmonic_quality_−ε1/ε2_at_633_nm": 1.4, "colour_CIELAB": {"L*": 85, "a*": -3, "b*": 24, "C*": 24}, "sunlight_absorbed_by_an_opaque_piece_percent": 30, "daylight_through_a_10_nm_film_percent": 45, "width_of_hyperbolic_range_eV": 0.0, "absorption_of_a_small_sphere_in_water_um2_per_um3": {"400 to 700 nm": 30, "700 to 1350 nm": 3.9}, "mean_interband_ε2_from_800_to_2500_nm": 44}, "ground_state": {"method": "r²SCAN+rVV10", "program": "dft", "energy_above_hull_meV_per_atom": 23, "magnetic_order": "none"}, "notes_on_the_results": {"notes": ["The free electrons' plasma energy is 4.94 eV (5.8 across c and 2.4 along c). The plasmon is given for light polarised across c, where the crystal conducts best. That polarisation's ε₁ first rises through zero at 2.84 eV, but with an ε₂ of 6.0 that is too damped to count as a plasmon. The lowest zero that is sharp, or has little loss, is the plasmon at 13.41 eV.", "Up to 8 eV, the mean ε₂ of the transitions between bands has local peaks of 9.0 at 3.1 eV and 5.7 at 6.9 eV. For light polarised across c, the ε₂ of the transitions between bands is already over 1 at 0.3 eV, the lowest energy that is looked at, so no onset is given. A clear window, in which it stays under 1 just above the plasmon, is looked for only where the plasmon lies under 5 eV.", "At 633 nm, by axis, ε is −16 + 7.1i across c and −4.0 + 12i along c. Depending on the polarisation, it reflects 83% across c and 53% along c, a contrast of 30 points.", "Between 0.5 and 5 eV, a small sphere of it in water absorbs with its most prominent peak at 2.67 eV, where its cross-section for each volume is 55 μm² per μm³ and ε is −3.0 + 4.9i for the polarisation that absorbs most. By 5 eV that cross-section has risen further, to 77. The sphere's plasmon needs ε₁ near −3.5 and a small ε₂.", "From 3.03 eV to 4.23 eV, ε₁ is negative for one polarisation and positive for another, and that is the widest of several such stretches. But to count as hyperbolic it has to be larger in size than ε₂ in both, and no such range is 0.05 eV wide. Within that stretch it comes nearest at 3.36 eV, where ε is −3.8 + 7.4i across c and 3.8 + 6.1i along c."]}, "run_times": {"this_property": ["r²SCAN+rVV10 single point with independent-particle optics (8 atoms, 294 k-points, 77 empty bands): 17 min on 4 vCPUs (AMD EPYC)."]}}